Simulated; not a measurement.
{"step": "O–H → H on another O, sought towards the channel's middle, in a cell of charge +1", "site": "one of the stack's own O atoms", "place": "3.1 Å into the amorphous HfO₂ from interface 1, amorphous InGaZnO₄ under amorphous HfO₂", "stack": "amorphous HfO₂ on amorphous InGaZnO₄", "series": ["a proton's hop in amorphous HfO₂, towards the channel's middle, in a stack of amorphous HfO₂ on amorphous InGaZnO₄, by its depth at interface 1, amorphous InGaZnO₄ under amorphous HfO₂"], "model": "The clean cell has 260 atoms and is 11.0 × 11.0 Å in the plane. It repeats 14 Å of amorphous InGaZnO₄ and 12 Å of amorphous HfO₂, with no vacuum. The periodic stack has 14 Å of amorphous InGaZnO₄ and 12 Å of amorphous HfO₂, with two abrupt interfaces and no hydrogen. Both glasses were melted and quenched together, with walls to keep their cations from mixing, on the learned potential NEP89, and then annealed on the learned potential PET-MAD, while a restraint kept the layers from polarising along the normal. This one was chosen from 8 that r²SCAN relaxed, by their energies, gaps, built-in fields and odd coordinations. r²SCAN aged it by keeping whichever of 280 local disturbances lowered it, and relaxed its atoms and its period at a fixed area. It is one model of many possible local structures.", "method": "Plane-wave PAW DFT in our DFT code, with waves that fade out about a cutoff of 510 eV and end at 561, the one k-point (¼, ¼, ¼) and 0.01 eV of Gaussian smearing. A model of springs sketched routes for this step, with its possible partners and the sides from which they meet. A learned potential followed those, and proposed 2 routes. The meta-GGA r²SCAN took a single point at each one's top, and relaxed the ends of the lowest 1, with all atoms free in a fixed lattice. It ran a climbing-image nudged elastic band of five inner images on 1 of them. The screened hybrid HSE06 then relaxed that route's ends and band again. The values in the double range-separated hybrid HISS are single points on HSE06's structures. A charge's periodic images are removed by this study's own solution of Komsa and Pasquarello's model for layered dielectrics. A band edge is the bulk's in the same functional, lined up by the potential in its layer. Every functional's start, top and end were solved with a search for lower electronic states. This is one step at one site of one model, and another mechanism can be lower. The energies have no vibrations, tunnelling or temperature.", "known_errors": "Against 10 measured activation energies of H₂'s reaction with dangling bonds and of the H's loss, with zero-point terms, HSE06 was 0.35 eV off on average (16% of their size). That missed our marks, but beat predicting no change between like cases. The others' mean misses were: HISS 0.36 eV (17%), r²SCAN 0.39 eV (18%). At the Si and Ge of a channel, its barriers counted from H₂ in the gas were on average 0.33 eV too low (21%), and its energies to free an H atom 0.48 eV too high (18%). Some of the measured barriers count from H₂ dissolved in the oxide, which could move that first error by 0.1 eV (6%) either way. Those are all in Si, SiGe, SiC or SiO₂, and no other material's, passivant's or step's energy was checked. In 162 cases drawn at random, a wider search from another seed found a top over 0.1 eV lower in r²SCAN for 11, by up to 1.05 eV (65% of its barrier). In 124 cases, VASP's r²SCAN barrier on the same structures differed by 0.01 eV on average (0.9%).", "conventions": "The reaction energy is the end's less the start's. Each is this route's own local minimum, with the reactants or the products side by side, and their lowest form can lie well under it. Atoms keep their numbers in the clean stack, but for added ones and the site's own H, which follow those, and z runs across the layers. Each near atom is given in one periodic image, so a bond may cross the cell's edge. An IAO charge is an atom's charge in our DFT code's intrinsic atomic orbitals. This thin cell's gap is wider than the bulk's, so it can hold a carrier on atoms that it would leave in a thick layer.", "bonds_in_HSE06": {"broken": ["O190–H261"], "formed": ["O193–H261"]}, "barrier_eV": {"HSE06": 0.19, "HISS": 0.25, "r²SCAN": 0.17}, "reverse_barrier_eV": {"HSE06": 0.59, "HISS": 0.67, "r²SCAN": 0.6}, "reaction_energy_eV": {"HSE06": -0.4, "HISS": -0.42, "r²SCAN": -0.43}, "agreement_of_the_functionals": {"spread_of_the_barrier": "0.08 eV, or 42% of HSE06's barrier", "all_give_the_reaction_energy_one_sign": true}, "paths": {"HSE06": {"distance_along_it_angstrom": [0.0, 0.39, 0.75, 1.07, 1.44, 1.76, 2.08], "uncorrected_energy_eV": [0.0, 0.04, 0.19, -0.05, -0.26, -0.37, -0.4], "lengths_angstrom": {"O190–H261": [0.98, 1.0, 1.19, 1.57, 1.94, 2.25, 2.4], "O193–H261": [1.82, 1.61, 1.22, 1.0, 0.97, 0.96, 0.97]}}, "r²SCAN": {"distance_along_it_angstrom": [0.0, 0.36, 0.74, 1.06, 1.43, 1.77, 2.06], "uncorrected_energy_eV": [0.0, 0.03, 0.17, -0.06, -0.28, -0.41, -0.43], "lengths_angstrom": {"O190–H261": [0.98, 1.0, 1.19, 1.57, 1.94, 2.27, 2.41], "O193–H261": [1.84, 1.63, 1.24, 1.0, 0.97, 0.97, 0.97]}}}, "hydrogen's_vibrations_in_r²SCAN": {"moving_atoms_with_all_others_held": ["H261"], "harmonic_modes_per_cm": {"start": [697, 959, 3360], "top": ["854i", 1276, 1533], "end": [699, 846, 3562]}, "zero_point_energy_to_add_eV": {"barrier": {"H": -0.137, "D": -0.097}, "reverse_barrier": {"H": -0.142, "D": -0.101}, "reaction_energy": {"H": 0.006, "D": 0.004}}}, "rates": {"about": "Estimates as (kT/h) exp(−barrier/kT), with any zero-point term above, and with no entropy or tunnelling. They are for atoms that already lie as at that end, so the supply of a reactant isn't in them. A barrier under 0.15 eV has none, nor has a path with no top between its ends, or an end that is held or that lies over a dip. The isotope ratio is from the harmonic partition functions of the modes above. An error of 0.1 eV is a factor of 18 at 125 °C, and of 6 at 400 °C.", "reverse at 125 °C": {"log10_per_second": {"HSE06": 7.2, "HISS": 6.2, "r²SCAN": 7.1}, "spread_in_decades": 1.0, "rate_over_that_with_D_for_every_moving_H": 3.8}, "reverse at 400 °C": {"log10_per_second": {"HSE06": 9.8, "HISS": 9.2, "r²SCAN": 9.7}, "spread_in_decades": 0.6, "rate_over_that_with_D_for_every_moving_H": 2.4}}, "electrons_in_HSE06": {"gap of amorphous InGaZnO₄, eV": 2.62, "start": {"iao_charges": {"H261": 0.4, "O190": -0.78, "O193": -0.77}}, "top": {"iao_charges": {"H261": 0.37, "O190": -0.81, "O193": -0.78}}, "end": {"iao_charges": {"H261": 0.4, "O190": -0.79, "O193": -0.74}}}, "ends_in_HSE06": {"start": [{"atom": "H261", "bonds_angstrom": {"O190": 0.978}}, {"atom": "O190", "bonds_angstrom": {"H261": 0.978, "Hf168": 2.207, "Hf179": 2.224, "Hf171": 2.413}, "bond_angles_degrees": [92.4, 104.6, 105.8, 112.7, 118.0, 120.4]}, {"atom": "O193", "bonds_angstrom": {"Hf178": 2.058, "Hf144": 2.098, "Hf179": 2.14}, "bond_angles_degrees": [103.2, 109.1, 111.8]}], "end": [{"atom": "H261", "bonds_angstrom": {"O193": 0.966}}, {"atom": "O190", "bonds_angstrom": {"Hf179": 2.033, "Hf168": 2.107, "Hf171": 2.168}, "bond_angles_degrees": [110.2, 117.7, 122.3]}, {"atom": "O193", "bonds_angstrom": {"H261": 0.966, "Hf178": 2.196, "Hf144": 2.269, "Hf179": 2.327}, "bond_angles_degrees": [97.6, 102.9, 109.1, 110.9, 116.4, 117.3]}]}, "near_atoms_in_HSE06_angstrom": {"start": {"H261": [0.02, 0.49, -0.15], "O190": [0.43, 0.9, 0.64], "O193": [0.0, -1.32, -0.32], "Hf179": [1.42, -0.99, 1.24], "Hf168": [-1.26, 1.43, 1.96], "Hf144": [1.02, -1.64, -2.13], "O237": [0.16, 0.15, -2.82], "O73": [-2.72, 0.69, 0.71], "O128": [2.44, -1.71, -0.4], "Hf178": [-1.04, -3.08, -0.05], "Hf171": [2.23, 2.49, 0.41], "O129": [3.1, 0.52, 0.89], "O97": [0.67, -3.01, 1.42], "O127": [0.36, -1.17, 3.06], "O182": [2.65, 1.52, -1.51], "O113": [-0.82, -2.75, -2.24], "O255": [0.28, 3.22, 1.57], "O117": [-2.86, -2.16, -0.59], "O88": [-1.91, -2.72, 1.71], "O85": [-2.99, 0.28, -2.39], "Zn57": [-2.47, -1.56, -2.54], "O120": [-0.23, 1.65, 3.71], "O140": [2.43, 0.44, 3.44]}, "top, those over 0.1 Å from the start": {"H261": [0.0, 0.0, 0.0], "O193": [-0.06, -1.18, -0.31], "Hf179": [1.5, -0.94, 1.34]}, "end, those over 0.1 Å from the start": {"H261": [-0.8, -0.43, -0.44], "O190": [0.61, 0.96, 0.92], "O193": [-0.18, -1.16, -0.29], "Hf179": [1.46, -0.84, 1.33], "Hf168": [-1.16, 1.46, 1.94], "O73": [-2.61, 0.77, 0.65], "O128": [2.29, -1.57, -0.43], "Hf171": [2.14, 2.43, 0.46], "O129": [3.23, 0.53, 0.9], "O97": [0.66, -2.9, 1.32], "O127": [0.38, -1.26, 3.1], "O120": [-0.23, 1.5, 3.77]}}, "run_times": ["r²SCAN relaxation in our DFT code (260 atoms): 120 s on 16 vCPUs (AMD EPYC).", "r²SCAN single point with a search for lower states in our DFT code, 4 runs (260 to 261 atoms): 162 to 307 s each on 32 vCPUs (AMD EPYC).", "sketches of the reaction's routes from a model of springs: 5 s on 2 vCPUs (AMD EPYC).", "searches for saddles and their ends with a learned potential, and not DFT (261 atoms): 10 s on one shared H100.", "r²SCAN single point in our DFT code, 2 runs (261 atoms): 89 to 95 s each on 16 vCPUs (AMD EPYC).", "r²SCAN relaxation of a reaction's end in our DFT code, 2 runs (261 atoms): 217 to 277 s each on 16 vCPUs (AMD EPYC).", "r²SCAN elastic band in our DFT code (261 atoms): 800 s on 32 vCPUs (AMD EPYC).", "HSE06 relaxation in our DFT code (260 atoms): 395 s on 32 vCPUs (AMD EPYC).", "HSE06 single point with a search for lower states in our DFT code (260 atoms): 70 s on one H100.", "HSE06 relaxation of a reaction's end in our DFT code, 2 runs (261 atoms): 21 to 27 s each on one H200.", "HSE06 elastic band in our DFT code (261 atoms): 106 s on one H200.", "HSE06 single point with a search for lower states in our DFT code, 3 runs (261 atoms): 59 to 66 s each on one H200.", "HISS single point with a search for lower states in our DFT code, 4 runs (260 to 261 atoms): 78 to 98 s each on one H200.", "r²SCAN displacements of hydrogen in our DFT code, 3 runs (261 atoms): 344 to 413 s each on 16 vCPUs (AMD EPYC)."]}